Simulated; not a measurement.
{"formula": "TiFe", "space_group": "Pm-3m", "property": "plasma frequency and Fermi velocity", "method": {"name": "r²SCAN", "program": "The DFT code and BoltzTraP2 26.3.1", "known_error": "In our tests on 28 metals, its plasma frequencies missed the measured ones by 13% in the median and were mostly too high, most of all in the magnets Fe and FeSn, at 1.7 and 2.6 times the measured."}, "notes": ["BoltzTraP2 interpolated the bands from 280 irreducible k-points. The sums over the Fermi surface are at 300 K, without spin–orbit coupling. The plasma frequency is Drude's, unscreened. All electrons are taken to have one mean free path λ, which isn't calculated. Correlations that make electrons heavier are left out."], "values": {"plasma_frequency_eV": 3.72, "rms_fermi_velocity_1e5_m_per_s": 5.99, "resistivity_times_mean_free_path_1e-16_ohm_m2": 21.6}, "structure": {"cell": {"a": 2.938}, "sites": [["Ti", "1a", 0, 0, 0], ["Fe", "1b", 0.5, 0.5, 0.5]], "relaxed_in": "r²SCAN", "starting_structure": "a measured one from the Crystallography Open Database"}, "ground_state": {"method": "r²SCAN", "program": "dft", "energy_above_hull_meV_per_atom": 0, "magnetic_order": "none"}, "run_times": {"this_property": ["r²SCAN single point with band energies, 3 runs (2 atoms, 13×13×13 k-mesh): from 2 s (bands at 110 k-points) to 4 s (bands at 320 k-points) on 4 vCPUs (Intel Xeon), summing to 9 s.", "BoltzTraP2, band interpolation and Boltzmann transport, 2 runs (2 atoms, 4 bands): 7 s (110 irreducible k-points) and 8 s (280 irreducible k-points) on 4 vCPUs.", "Together these used 96 vCPU-seconds."]}}